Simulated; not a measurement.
{"formula": "CuInS2", "space_group": "R3m", "property": "Seebeck coefficient against doping and temperature", "of": {"carriers": "electrons"}, "method": {"name": "Boltzmann equation at a constant relaxation time, on r²SCAN's bands with spin–orbit coupling", "program": "The DFT code and BoltzTraP2 26.3.1", "known_error": "In our tests on six undoped semimetals at 300 K, it had the wrong sign in four, and missed the measured coefficients by 9 to 177 μV/K. In later tests with the DFT code on ScAs and WSi₂, whose bands overlap by over 1 eV, it had the right signs, and missed their small coefficients by up to 7 μV/K. In our tests on 18 doped crystals with gaps under 1 eV in r²SCAN, it missed 76 measured coefficients by 24 μV/K in the median, and nine in ten by under 100."}, "notes": ["BoltzTraP2 interpolated the bands from 297 k-points that symmetry leaves distinct, and misses further points near the edges by about 1 meV.", "Each mass is that of one parabolic band with as many electrons and the same conductivity or Seebeck coefficient. Those are of the electrons alone, and count the undoped crystal's own among them.", "The values without an axis are for grains of all orientations side by side.", "While one sign of carrier conducts, the coefficient depends on how the relaxation time changes with energy, and not on its length. The second set of values has scattering in proportion to the density of states, which in doped crystals missed measurements by more, nearly always falling short, and sometimes had the wrong sign. Among undoped semimetals it had the measured sign in CoSi, NbP, NbAs, TaAs and ScAs, but on r²SCAN's bands not in Fe₂VAl.", "Doping only moves the Fermi level in the static crystal's bands, which is crude at 10²¹ per cm³. Phonon drag and polarons are left out, and whether the crystal can be so doped or so heated isn't calculated.", "The remaining notes are on the crystal's structure and ground state.", "r²SCAN puts Cu's and Ag's filled d levels too high, so such a compound's gap is typically 0.6 to 1.1 eV too narrow, and can close."], "caution": "Some of these results are doubtful; see the notes after them.", "values": {"net_doping_per_cm3": [1e+18, 1e+19, 1e+20, 1e+21], "seebeck_coefficient_microvolt_per_K": {"300 K": [-32, -38, -70, -19], "600 K": [-18, -21, -47, -44], "900 K": [-13, -15, -35, -70]}, "seebeck_coefficient_with_scattering_by_density_of_states_microvolt_per_K": {"300 K": [-125, -128, -134, 15], "600 K": [-118, -118, -114, 15], "900 K": [-98, -98, -93, 6]}, "seebeck_coefficient_by_axis_microvolt_per_K": {"a": {"300 K": [-8, -14, -53, -19], "600 K": [12, 9, -23, -43], "900 K": [18, 15, -8, -67]}, "c": {"300 K": [-130, -130, -118, -19], "600 K": [-126, -126, -118, -46], "900 K": [-121, -121, -116, -75]}}, "conductivity_over_relaxation_time_1e18_per_ohm_m_s": {"300 K": [6.1, 6.2, 7.8, 45], "600 K": [11, 11, 12, 46], "900 K": [17, 17, 17, 46]}, "conductivity_over_relaxation_time_by_axis_1e18_per_ohm_m_s": {"a": {"300 K": [7.4, 7.4, 8.8, 47], "600 K": [13, 13, 14, 47], "900 K": [19, 19, 20, 47]}, "c": {"300 K": [3.7, 3.8, 5.9, 42], "600 K": [7.4, 7.6, 9.5, 43], "900 K": [11, 11, 13, 44]}}, "undoped_seebeck_coefficient_microvolt_per_K": {"300 K": -32, "600 K": -18, "900 K": -13}, "undoped_seebeck_coefficient_with_scattering_by_density_of_states_microvolt_per_K": {"300 K": -124, "600 K": -118, "900 K": -98}, "undoped_seebeck_coefficient_by_axis_microvolt_per_K": {"a": {"300 K": -7, "600 K": 12, "900 K": 18}, "c": {"300 K": -130, "600 K": -126, "900 K": -121}}, "undoped_conductivity_over_relaxation_time_1e18_per_ohm_m_s": {"300 K": 6.1, "600 K": 11, "900 K": 17}, "undoped_conductivity_over_relaxation_time_by_axis_1e18_per_ohm_m_s": {"a": {"300 K": 7.4, "600 K": 13, "900 K": 19}, "c": {"300 K": 3.7, "600 K": 7.4, "900 K": 11}}, "undoped_carriers_of_each_sign_per_cm3": {"300 K": 7.4e+19, "600 K": 1.4e+20, "900 K": 2.1e+20}, "fermi_level_above_the_conduction_band_bottom_eV": {"300 K": [0.02, 0.02, 0.04, 0.44], "600 K": [0.04, 0.04, 0.06, 0.43], "900 K": [0.06, 0.06, 0.08, 0.4]}, "conductivity_mass_in_electron_masses": {"300 K": [0.54, 0.54, 0.55, 0.62], "600 K": [0.54, 0.54, 0.54, 0.62], "900 K": [0.55, 0.55, 0.55, 0.62]}, "seebeck_mass_in_electron_masses": {"300 K": [1.3, 1.3, 1.2, 0.62], "600 K": [0.89, 0.89, 0.84, 0.74], "900 K": [0.74, 0.74, 0.71, 0.81]}, "highest_power_factor_over_relaxation_time_1e10_W_per_m_K2_s": {"300 K": 5.1, "600 K": 8.9, "900 K": 22}, "doping_at_that_power_factor_per_cm3": {"300 K": 2e+20, "600 K": 1e+21, "900 K": 1e+21}, "seebeck_coefficient_at_that_power_factor_microvolt_per_K": {"300 K": -70, "600 K": -44, "900 K": -70}, "overlap_of_these_bands_eV": 0.04}, "structure": {"cell": {"a": 3.919, "c": 19.175}, "sites": [["Cu", "3a", 0, 0, 0], ["In", "3a", 0, 0, 0.4809], ["S", "3a", 0, 0, 0.3557], ["S", "3a", 0, 0, 0.8745]], "relaxed_in": "r²SCAN", "starting_structure": "a calculated one from the Alexandria database"}, "ground_state": {"method": "r²SCAN", "program": "dft", "energy_above_hull_meV_per_atom": 73, "magnetic_order": "none"}, "notes_on_the_results": {"notes": ["The undoped crystal's own electrons and holes change the coefficient by 10 μV/K or more up to 10²⁰ per cm³ at 300 K, up to 10²⁰ at 600 K and up to 10²⁰ at 900 K, and the second set's often at heavier doping and lower temperature too. Those values hang on the overlap, and on giving electrons and holes the same relaxation time. r²SCAN can close a real gap. HSE06 gives these bands a gap of 0.02 eV.", "The bands have an overlap of 0.04 eV, against an overlap of 0.07 eV without spin–orbit coupling. A narrow gap or an overlap can change much with the method, and these results with it.", "Within 0.3 eV of their bottom, the conduction bands have minima at a point near k = (0.01, 0.07, 0.16) (one valley). Here k is in the reciprocal axes of the conventional cell. Valleys with a barrier of under 15 meV between them count as one.", "If the real crystal has a gap, even HSE06 may leave it too narrow or closed, since the structure was relaxed without one, which can move the bonds that set it.", "The undoped values hang on the overlap, and the coefficient above all on the assumption that electrons and holes have the same relaxation time.", "The highest power factor is sought among the dopings of 10¹⁷ to 10²¹ per cm³ that give the coefficient the carriers' own sign, and leave the Fermi level within 0.5 eV of the overlap. At 600 and 900 K it is still rising at one of those limits. At 300, 600 and 900 K its coefficient is under 100 μV/K in size, so the carriers' own conduction of heat would leave a poor thermoelectric.", "The remaining notes are on the crystal's structure and ground state.", "The crystal lies 73 meV per atom above another structure of this formula, a measured one (COD 9009929) in space group I-42d."]}, "run_times": {"this_property": ["r²SCAN+SOC single point with band energies, 4 runs (4 atoms, 784 k-points): from 6 s (bands at 52 k-points) to 21 s (bands at 109 k-points) on 16 vCPUs, summing to 52 s.", "BoltzTraP2, band interpolation and Boltzmann transport (4 atoms, 8 bands, 297 irreducible k-points): 26 s on 4 vCPUs (AMD EPYC).", "BoltzTraP2, band interpolation and search for valleys (4 atoms, 8 bands, 297 irreducible k-points): 28 s on 4 vCPUs (AMD EPYC).", "Together these used 17 vCPU-minutes."]}}